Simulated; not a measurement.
{"formula": "FrK2Sc(PO4)2", "space_group": "P-3m1", "property": "electric field gradients and quadrupole couplings", "method": {"name": "r²SCAN", "program": "dft", "known_error": "In our tests on 74 crystals, 83 quadrupole couplings of various elements lay typically 10% from the measured ones, and within 25% four times in five, though small ones can be far off."}, "notes": ["The gradients are for atoms at rest. Vzz is the tensor's principal value of largest size. A coupling is the size of eQVzz/h, for the isotope's tabulated quadrupole moment Q (Stone, IAEA, INDC(NDS)-0833, 2021). A site's number counts its element's sites in the structure's order.", "We haven't compared a gradient at Fr with measurement, so the known error doesn't cover it.", "The values leave out spin–orbit coupling.", "The remaining notes are on the crystal's structure and ground state.", "Nearly all the compounds of Fr from which the hull is built are copies of like elements' compounds, so a missing competing phase is likelier than usual.", "The gap in r²SCAN is typically 20 to 30% too narrow, by our tests."], "values": {"sites": {"Fr": {"Vzz_1e21_V_per_m2": -0.112, "asymmetry": 0.0}, "K": {"Vzz_1e21_V_per_m2": 0.51, "asymmetry": 0.0, "isotope": "39K", "quadrupole_coupling_size_MHz": 0.737, "highest_NQR_line_MHz": 0.368}, "Sc": {"Vzz_1e21_V_per_m2": 1.55, "asymmetry": 0.0, "Vzz_axis": "along c", "isotope": "45Sc", "quadrupole_coupling_size_MHz": 8.26, "highest_NQR_line_MHz": 1.77}, "P": {"Vzz_1e21_V_per_m2": -2.49, "asymmetry": 0.0}, "O1": {"Vzz_1e21_V_per_m2": 7.73, "asymmetry": 0.0, "isotope": "17O", "quadrupole_coupling_size_MHz": 4.79, "highest_NQR_line_MHz": 1.44}, "O2": {"Vzz_1e21_V_per_m2": 9.04, "asymmetry": 0.07, "isotope": "17O", "quadrupole_coupling_size_MHz": 5.6, "highest_NQR_line_MHz": 1.68}}}, "structure": {"cell": {"a": 5.515, "c": 7.974}, "sites": [["Fr", "1a", 0, 0, 0], ["K", "2d", "1/3", "2/3", 0.2548], ["Sc", "1b", 0, 0, 0.5], ["P", "2d", "1/3", "2/3", 0.7163], ["O", "2d", "1/3", "2/3", 0.9062], ["O", "6i", 0.1809, 0.8191, 0.6494]], "relaxed_in": "r²SCAN", "starting_structure": "a guess, made by putting other elements into another crystal's structure, with its cell estimated from like compounds, by learned potentials and a fit to DFT's volumes"}, "ground_state": {"method": "r²SCAN", "program": "dft", "energy_above_hull_meV_per_atom": 0, "magnetic_order": "none"}, "run_times": {"this_property": ["r²SCAN single point with electric field gradients (14 atoms, 240 k-points): 19 s on 4 vCPUs (Intel Xeon)."]}}